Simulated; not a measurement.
{"formula": "IrBi4Br2", "space_group": "C2/m", "property": "Mössbauer parameters", "of": {"nucleus": "193Ir"}, "method": {"name": "r²SCAN+rVV10", "program": "dft", "known_error": "These runs use's own PAW data, which differ from the ground state's."}, "notes": ["Spin–orbit coupling is left out, which can move the gradients at and beside Ir and Bi. In our tests it moved some heavy elements' by next to nothing, and Bi's in Bi₂Se₃ by over half.", "The remaining notes are on the crystal's structure and ground state.", "The ground state's two gaps alone don't show whether spin–orbit coupling has inverted the bands."], "caution": "The crystal's structure or ground state is in some doubt; see the notes after the results.", "structure": {"cell": {"a": 16.258, "b": 6.635, "c": 9.915, "beta": 124.6}, "sites": [["Ir", "4g", 0, 0.2114, 0], ["Bi", "4i", 0.082, 0, 0.2919], ["Bi", "4i", 0.1638, 0, 0.0479], ["Bi", "4i", 0.3408, 0, 0.81], ["Bi", "4i", 0.4443, 0, 0.1625], ["Br", "4i", 0.1011, 0, 0.7062], ["Br", "4i", 0.3033, 0, 0.4142]], "relaxed_in": "r²SCAN+rVV10", "starting_structure": "a calculated one, made by putting other elements into a structure from the Materials Project or the Crystallography Open Database and relaxing it with the learned potential PET-OMat"}, "values": {"sites": {"Ir": {"isomer_shift_mm_per_s": -0.7, "quadrupole_splitting_mm_per_s": 0.99, "Vzz_1e21_V_per_m2": 6.11, "asymmetry": 0.56, "Vzz_axis": "at 33° to its shortest bond (to Bi)"}}}, "ground_state": {"method": "r²SCAN+rVV10", "program": "dft", "energy_above_hull_meV_per_atom": 56, "magnetic_order": "none"}, "notes_on_the_results": {"notes": ["The parameters are for atoms at rest. Velocities are for the γ ray of 73 keV. The splitting has the sign of eQVzz, for the ground level's tabulated quadrupole moment Q of +751 mb (Stone, IAEA, INDC(NDS)-0833, 2021).", "By Löwdin's projections in the DFT code, Ir's d orbitals hold 8.11 electrons, and dxy + dx²−y² − (dxz + dyz)/2 − dz² is +0.04, with z along the axis of Vzz. These counts move charge from anions to cations, so they compare only between sites with like neighbours, and to about 0.03 electron. A positive imbalance makes Vzz more positive, but uneven p orbitals, which aren't counted, often outweigh it.", "The isomer shift is against Ir metal, from the density at the nucleus by a straight line that is fitted to the measured shifts of 7 sites. So few sites make the known error itself unsure, and five of them are complex ions, which we calculated in salts of our own choice.", "The remaining notes are on the crystal's structure and ground state.", "The crystal's relaxation moved far from the starting structure.", "The ground state's bands, in r²SCAN+rVV10, touch or overlap only slightly, and that functional can close a real gap."]}, "run_times": {"this_property": ["r²SCAN+rVV10 single point with electric field gradients (14 atoms, 480 k-points): 70 s on 16 vCPUs (Intel Xeon).", "r²SCAN+rVV10 single point with electric field gradients on a coarser k-mesh as a check (14 atoms, 192 k-points): 90 s on 4 vCPUs (Intel Xeon).", "r²SCAN+rVV10 single point (14 atoms, 192 k-points): 45 s on 16 vCPUs (Intel Xeon).", "Together these used 37 vCPU-minutes."]}}